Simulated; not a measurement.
{"formula": "Rb2AgIrCl6", "space_group": "Fm-3m", "property": "electric field gradients and quadrupole couplings", "method": {"name": "r²SCAN+rVV10", "program": "dft", "known_error": "In our tests on 74 crystals, 83 quadrupole couplings of various elements lay typically 10% from the measured ones, and within 25% four times in five, though small ones can be far off."}, "notes": ["The gradients are for atoms at rest. Vzz is the tensor's principal value of largest size. A coupling is the size of eQVzz/h, for the isotope's tabulated quadrupole moment Q (Stone, IAEA, INDC(NDS)-0833, 2021).", "Spin–orbit coupling is left out, which can move the gradients at and beside Ir. In our tests it moved some heavy elements' by next to nothing, and Bi's in Bi₂Se₃ by over half.", "The remaining notes are on the crystal's structure and ground state.", "r²SCAN+rVV10 puts Cu's and Ag's filled d levels too high, so such a compound's gap is typically 1 to 2 eV too narrow, and can close.", "With spin–orbit coupling a gap in r²SCAN+rVV10 is usually too narrow, so it needn't be nearer the real one than the gap without."], "values": {"sites": {"Rb": {"Vzz_1e21_V_per_m2": 0.0}, "Ag": {"Vzz_1e21_V_per_m2": 0.0}, "Ir": {"Vzz_1e21_V_per_m2": 0.0}, "Cl": {"Vzz_1e21_V_per_m2": 21.8, "asymmetry": 0.0, "Vzz_axis": "along ⟨100⟩ (along its bonds to Ag and Ir)", "isotope": "35Cl", "quadrupole_coupling_size_MHz": 43.1, "highest_NQR_line_MHz": 21.5}}}, "structure": {"cell": {"a": 9.998}, "sites": [["Rb", "8c", 0.25, 0.25, 0.25], ["Ag", "4a", 0, 0, 0], ["Ir", "4b", 0.5, 0.5, 0.5], ["Cl", "24e", 0.2639, 0, 0]], "relaxed_in": "r²SCAN+rVV10", "starting_structure": "a calculated one from the Alexandria database"}, "ground_state": {"method": "r²SCAN+rVV10", "program": "dft", "energy_above_hull_meV_per_atom": 0, "magnetic_order": "none"}, "notes_on_the_results": {"notes": ["Among the atoms of Cl, Vzz lies along 3 different directions.", "By Löwdin's projections, Cl's p orbital along the axis of Vzz holds 1.61 electrons, and the two across it 1.96 each on average. These counts move charge from anions to cations, so they compare only between sites with like neighbours, and to about 0.03 electron. In our tests such counts followed large changes of a gradient, but not always those of about 10%."]}, "run_times": {"this_property": ["r²SCAN+rVV10 single point with electric field gradients (10 atoms, 6×6×6 k-mesh): 9 s on 4 vCPUs (AMD EPYC).", "r²SCAN+rVV10 single point (10 atoms, 6×6×6 k-mesh): 22 s on 4 vCPUs (Intel Xeon).", "Together these used 2.1 vCPU-minutes."]}}